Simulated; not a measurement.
{"property": "core-level binding energies and their shifts (XPS)", "surface": "amorphous HfO₂ with 6.7 OH per nm²", "species": "NbCl5 (niobium pentachloride), adsorbed whole. Its Nb is bonded to 1 O of the surface; 1 of its Cl is bonded to 1 Hf of the surface. It accepts 1 hydrogen bond. Within the slab 1 Hf–O and 1 O–H bonds opened and 2 Hf–O and 1 O–H bonds formed.", "series": ["Core levels after adsorption of the compounds MCl5 on amorphous HfO₂ with 6.7 OH per nm², changing the central atom M", "Core levels after adsorption of NbCl5 on hydroxylated amorphous oxides, changing the oxide"], "slab": "The slab was cut from a glass that the learned potential PET-MAD-S 1.6 quenched from the melt, and that r²SCAN+rVV10 relaxed to zero stress. Its lower part is held, and carries three split water molecules. That potential placed the water, and annealed the slab, and r²SCAN+rVV10 then chose among several forms. Here its cell has 63 O, 28 Hf, 14 H, Nb and 5 Cl in all, on 1.19 nm², which makes 0.84 of the added species per nm². This is one patch of 1.2 nm² of one glass, whose sites differ from each other and from other patches'.", "definition": "A binding energy is the energy that takes one electron out of that atom's core shell, with the other electrons relaxed and the nuclei held, as in the main line of an X-ray photoelectron spectrum (XPS). It counts from the clean face's vacuum level, with the substrate's own lines held where they are on the clean face, as spectra are aligned in practice. A measured spectrum counts from the sample's Fermi level, and so lies several eV lower, so it's the distances between the lines here, the substrate's included, that compare with one. A shift is this line less the other, so that a positive one is a higher binding energy. Its initial-state part is the change in the depth of the shell's Kohn–Sham level without a hole, and its final-state part is the rest, which is negative where the hole is better screened. Satellites, multiplets and vibrations are left out.", "method": "Plane-wave PAW DFT in VASP 6.6.1, in r²SCAN, HSE06 and PBEsol, all on that one structure, with a cutoff of 450 eV, real-space projectors, Gaussian smearing of 0.05 eV, the Γ point, and the Coulomb kernel cut off across the vacuum. The PAW files are O, Hf_sv_GW, H, Nb_sv and Cl_GW. Each energy is the difference of two self-consistent total energies, with and without the hole (ΔSCF). The hole is spherical and has no spin, and the rest of the core is frozen. The runs have no spin. The electron leaves the slab. Our own classical correction turns the thin slab, with a hole in every cell, into a thick solid with one hole. It treats the hole as a charge in a layered dielectric (after Komsa and Pasquarello, Phys. Rev. Lett. 110, 095505, 2013), whose permittivity is the slab's own answer to a field in r²SCAN. With a hole the bands' fillings are held, with few or no empty bands, so VASP's warnings of too few bands and of their order are expected. The energy is minimised until a step gains under 3 meV, or for at most 16 steps (twice, if those still gain over 30), in PBEsol from the ground state's orbitals, and then in each other functional from the last one's. That aims at the state which grows out of the ground state, though where the hole pulls an empty level down, electrons can drift into it. Charges are Bader's, from critic2, and count the hole's own. They're only a rough guide to a shift, since a hole makes its atom's basin swell, and the border between two atoms of one element moves easily. So a species' gain of Bader electrons overstates what the hole draws from the slab, most of all where its atom is bonded to the surface. A bond here is a distance within about 0.4 Å of the sum of two covalent radii.", "scale": "The calculation gives only differences, so each functional is made to match one measured line of each element, which no shift depends on: Nb 3d5/2 at 202.3 eV from the Fermi level in niobium (as given by the X-Ray Data Booklet), with HSE06 made to match r²SCAN on NbCl5 gas instead; Cl 2p3/2 at 207.39 eV in HCl gas (as given by Beach, 1985); Hf 4f7/2 at 14.2 eV from the Fermi level in hafnium (as given by the X-Ray Data Booklet), with HSE06 made to match r²SCAN on HfCl4 gas instead; O 1s at 539.9 eV in H2O gas (as given by Ozaki et al., 2016). ", "known_errors": "Our lab check was on OH, water and small molecules on oxides, half of them on TiO₂. r²SCAN missed 14 measured shifts between two lines of one element in one sample by 0.30 eV on average, or 11% of their mean size (HSE06 by 0.31 eV and PBEsol by 0.29 eV), and by 1.1 at most, and had the right sign in 14 of the 14 of 0.2 eV or more. It missed 4 distances between lines of unlike elements by 0.34 eV on average, or 0.16% (HSE06 by 0.26 eV and PBEsol by 0.53 eV), and by 0.5 at most. That met our own marks. It had no case like this one, with such a species on this sort of substrate, so these values' errors may be larger. A transition metal's own line in a compound is less sure: r²SCAN missed 6 measured shifts of Ti, Cr, Fe and Co between gases by 0.45 eV on average, or 18% (HSE06 by 0.30 eV). The scale of Nb and Hf is set in a metallic crystal, and carries over to other materials less well. On such scales r²SCAN's binding energies of gases were off from measurements by -0.1 to +0.1 eV for Sn, -1.2 to -0.3 eV for Ti, -1.1 to -0.3 eV for Cr, +0.3 to +0.4 eV for Fe and +0.2 to +0.9 eV for Co (at most 0.3%), and no other element was tested. A distance between such a line and another element's has that error too, and shifts between like compounds should be surer. On the molecules by which we chose the PAW files, r²SCAN's shifts differed on average from those of all-electron PySCF, whose whole core relaxes, by 0.12 eV for Nb (5%; 2 molecules; 0.08 eV in the final-state part alone), 0.09 eV for Cl (3%; 7 molecules; 0.03 eV in the final-state part alone), 0.04 eV for Hf (2%; 3 molecules; 0.25 eV in the final-state part alone) and 0.03 eV for O (2%; 8 molecules; 0.05 eV in the final-state part alone). In tests on a few insulators and semiconductors, a line moved by 0.03 eV on average and 0.16 at most with the holes twice as far apart, at the same coverage (21 holes, in PBEsol); by 0.03 eV on average and 0.10 at most with a thicker slab (9 holes, in PBEsol); by 0.01 eV on average and 0.08 at most with a finer k-mesh (15 holes, in PBEsol); by 0.03 eV on average and 0.13 at most with a cutoff of 600 eV and exact projectors (9 holes, in r²SCAN). Between our thin slabs of one compound, the distance of the substrate's own lines from each other varies by up to about 0.4 eV (0.7 in SrTiO₃). No shift of a surface species from a free molecule was checked against measurements, and such a one also has the error of the face's vacuum level. The lines are for this coverage, and include the field of the species in the other cells. In three PBEsol tests outside metals, a quarter of the coverage moved a line by 0.14 to 0.37 eV, or 14 to 27% of the species' change to the vacuum level. A line also depends on its structure: bonds 0.02 Å shorter moved one molecule's Hf 4f by 0.22 eV.", "not_calculated": "The lines of 2 further sorts of atom in or beside the species.", "substrate": {"about": "Its own lines are of a hole on one atom near the clean slab's middle, which is only 6 Å under its outermost atoms, moved by their initial-state shifts to the mean of that element's atoms there.", "binding_energy_eV": {"Hf 4f7/2": {"r²SCAN": 20.53, "HSE06": 20.5, "PBEsol": 20.19}, "O 1s": {"r²SCAN": 534.35, "HSE06": 534.35, "PBEsol": 534.51}}, "standard_deviation_of_those_atoms'_levels_in_r²SCAN_eV": {"Hf": 0.2, "O": 0.3}, "electronic_permittivity_in_the_slab's_middle_in_r²SCAN": 4.4, "change_of_the_vacuum_level_from_the_clean_face's_in_r²SCAN_eV": 1.66}, "lines": [{"line": "Nb 3d5/2", "atom": "Nb1", "which_is": "Nb in NbCl5, bonded to 5 Cl, and to O of the surface", "atoms_like_it_with_itself": 1, "bond_lengths_ang": {"Cl": [2.31, 2.32, 2.34, 2.44, 2.65], "surface O": [1.87]}, "height_over_the_clean_face's_outermost_heavy_atom_ang": 1.8, "doubt": "Its energy was slow to settle, probably as electrons drifted into a level that the hole pulls down. So every functional's value may include some or all of that transfer, and a measured line may be split, or lie higher. ", "binding_energy_eV": {"r²SCAN": 212.03, "HSE06": 212.13, "PBEsol": 211.43}, "shifts": [{"from": "free NbCl5's Nb bonded to 5 Cl", "eV": {"r²SCAN": -2.68, "HSE06": -2.58, "PBEsol": -2.71}, "initial-state_part_in_r²SCAN_eV": -1.68, "final-state_part_in_r²SCAN_eV": -1.0}], "in_r²SCAN": {"bader_charge_without_and_with_the_hole_e": [2.5, 2.25], "species'_gain_of_bader_electrons_with_the_hole": 0.34, "correction_for_the_hole's_images_already_included_eV": 3.18}}, {"line": "Cl 2p3/2", "atom": "Cl2", "which_is": "Cl in NbCl5, bonded to Nb, and to Hf of the surface", "atoms_like_it_with_itself": 1, "bond_lengths_ang": {"Nb": [2.65], "surface Hf": [2.63]}, "height_over_the_clean_face's_outermost_heavy_atom_ang": 1.0, "binding_energy_eV": {"r²SCAN": 203.17, "HSE06": 203.23, "PBEsol": 203.17}, "shifts": [{"from": "free NbCl5's Cl bonded to Nb (the mean of 5 such atoms, at 205.83 eV in r²SCAN, which lie from 205.43 to 206.10)", "eV": {"r²SCAN": -2.66, "HSE06": -2.64, "PBEsol": -2.67}, "initial-state_part_in_r²SCAN_eV": -1.92, "final-state_part_in_r²SCAN_eV": -0.74}], "in_r²SCAN": {"bader_charge_without_and_with_the_hole_e": [-0.66, 0.03], "species'_gain_of_bader_electrons_with_the_hole": 0.15, "correction_for_the_hole's_images_already_included_eV": 3.1}}, {"line": "Cl 2p3/2", "atom": "Cl3", "which_is": "Cl in NbCl5, bonded to Nb", "atoms_like_it_with_itself": 3, "bond_lengths_ang": {"Nb": [2.32]}, "height_over_the_clean_face's_outermost_heavy_atom_ang": 3.9, "binding_energy_eV": {"r²SCAN": 202.74, "HSE06": 202.83, "PBEsol": 202.76}, "shifts": [{"from": "free NbCl5's Cl bonded to Nb (the mean of 5 such atoms, at 205.83 eV in r²SCAN, which lie from 205.43 to 206.10)", "eV": {"r²SCAN": -3.09, "HSE06": -3.05, "PBEsol": -3.08}, "initial-state_part_in_r²SCAN_eV": -2.2, "final-state_part_in_r²SCAN_eV": -0.89}], "in_r²SCAN": {"bader_charge_without_and_with_the_hole_e": [-0.52, 0.1], "species'_gain_of_bader_electrons_with_the_hole": 0.22, "range_of_the_like_atoms'_initial-state_shifts_from_this_one_eV": [-0.02, 0.2], "correction_for_the_hole's_images_already_included_eV": 3.31}}, {"line": "Cl 2p3/2", "atom": "Cl4", "which_is": "Cl in NbCl5, bonded to Nb", "atoms_like_it_with_itself": 1, "bond_lengths_ang": {"Nb": [2.31]}, "height_over_the_clean_face's_outermost_heavy_atom_ang": 2.3, "binding_energy_eV": {"r²SCAN": 203.6, "HSE06": 203.68, "PBEsol": 203.56}, "shifts": [{"from": "free NbCl5's Cl bonded to Nb (the mean of 5 such atoms, at 205.83 eV in r²SCAN, which lie from 205.43 to 206.10)", "eV": {"r²SCAN": -2.23, "HSE06": -2.19, "PBEsol": -2.27}, "initial-state_part_in_r²SCAN_eV": -1.46, "final-state_part_in_r²SCAN_eV": -0.77}], "in_r²SCAN": {"bader_charge_without_and_with_the_hole_e": [-0.52, 0.09], "species'_gain_of_bader_electrons_with_the_hole": 0.15, "correction_for_the_hole's_images_already_included_eV": 3.23}}, {"line": "Hf 4f7/2", "atom": "Hf5", "which_is": "surface Hf bonded to 6 O, and to Cl of the species", "atoms_like_it_with_itself": 1, "bond_lengths_ang": {"O": [2.02, 2.1, 2.12, 2.15, 2.15, 2.28], "species Cl": [2.63]}, "height_over_the_clean_face's_outermost_heavy_atom_ang": -1.4, "binding_energy_eV": {"r²SCAN": 21.28, "HSE06": 21.32, "PBEsol": 20.85}, "shifts": [{"from": "the substrate's own line", "eV": {"r²SCAN": 0.76, "HSE06": 0.82, "PBEsol": 0.66}, "initial-state_part_in_r²SCAN_eV": 0.64, "final-state_part_in_r²SCAN_eV": 0.12}], "in_r²SCAN": {"bader_charge_without_and_with_the_hole_e": [2.65, 2.78], "correction_for_the_hole's_images_already_included_eV": 2.89}}, {"line": "O 1s", "atom": "O6", "which_is": "surface O bonded to Hf, and to Nb of the species", "atoms_like_it_with_itself": 1, "bond_lengths_ang": {"Hf": [2.1], "species Nb": [1.87]}, "hydrogen_bonds": ["accepted from O, 1.48 Å from the H"], "height_over_the_clean_face's_outermost_heavy_atom_ang": 0.0, "binding_energy_eV": {"r²SCAN": 535.06, "HSE06": 535.1, "PBEsol": 535.14}, "shifts": [{"from": "the substrate's own line", "eV": {"r²SCAN": 0.71, "HSE06": 0.75, "PBEsol": 0.63}, "initial-state_part_in_r²SCAN_eV": 0.79, "final-state_part_in_r²SCAN_eV": -0.08}], "in_r²SCAN": {"bader_charge_without_and_with_the_hole_e": [-1.15, -0.75], "correction_for_the_hole's_images_already_included_eV": 3.11}}, {"line": "O 1s", "atom": "O7", "which_is": "surface O bonded to 2 H and Hf", "atoms_like_it_with_itself": 1, "bond_lengths_ang": {"H": [0.96, 1.02], "Hf": [2.18]}, "hydrogen_bonds": ["donated to O, 1.48 Å from the H"], "height_over_the_clean_face's_outermost_heavy_atom_ang": -1.1, "binding_energy_eV": {"r²SCAN": 538.2, "HSE06": 538.23, "PBEsol": 538.07}, "shifts": [{"from": "the substrate's own line", "eV": {"r²SCAN": 3.86, "HSE06": 3.88, "PBEsol": 3.56}, "initial-state_part_in_r²SCAN_eV": 2.2, "final-state_part_in_r²SCAN_eV": 1.66}], "in_r²SCAN": {"bader_charge_without_and_with_the_hole_e": [-1.32, -0.82], "correction_for_the_hole's_images_already_included_eV": 2.92}}, {"line": "O 1s", "atom": "O8", "which_is": "surface O bonded to 3 Hf", "atoms_like_it_with_itself": 1, "bond_lengths_ang": {"Hf": [2.0, 2.07, 2.17]}, "height_over_the_clean_face's_outermost_heavy_atom_ang": -3.9, "binding_energy_eV": {"r²SCAN": 534.18, "HSE06": 534.19, "PBEsol": 534.33}, "shifts": [{"from": "the substrate's own line", "eV": {"r²SCAN": -0.16, "HSE06": -0.16, "PBEsol": -0.18}, "initial-state_part_in_r²SCAN_eV": -0.22, "final-state_part_in_r²SCAN_eV": 0.06}], "in_r²SCAN": {"bader_charge_without_and_with_the_hole_e": [-1.27, -0.78], "correction_for_the_hole's_images_already_included_eV": 2.63}}], "agreement_of_the_functionals": {"shifts_whose_sign_they_agree_on": 8, "shifts_whose_sign_they_disagree_on": 0, "their_mean_span": "0.11 eV, or 5% of the shifts' mean size"}, "clean_face's_top_atoms'_binding_energies_in_r²SCAN_eV": ["O bonded to H and 2 Hf, 2.6 Å deep: 535.39", "O bonded to H and 2 Hf, 1.3 Å deep: 536.52", "Hf bonded to 6 O, 3.3 Å deep: 20.79", "O bonded to H and Hf, 1.5 Å deep: 535.20", "Hf bonded to 7 O, 3.3 Å deep: 20.74", "O bonded to 3 Hf, 3.4 Å deep: 534.43", "O bonded to 4 Hf, 3.5 Å deep: 533.94", "O bonded to 4 Hf, 3.2 Å deep: 534.44"], "structure": {"about": "In Å, with z along the outward normal. The atoms with lines are numbered, and the rest of the species and the slab's nearest atoms follow.", "cell_ang": [[11.045, 0.0, 0.0], [-0.301, 10.819, 0.0], [0.0, 0.0, 27.0]], "atoms": ["Nb1 0.00 0.00 0.00", "Cl2 -2.01 -1.50 -0.83", "Cl3 -1.04 -0.25 2.06", "Cl4 1.80 1.38 0.45", "Hf5 -1.00 -1.14 -3.23", "O6 0.21 -0.10 -1.86", "O7 2.05 1.19 -2.94", "O8 -1.33 -3.36 -5.69", "Cl -1.43 1.93 -0.38", "Cl 1.25 -1.95 0.32", "H 2.74 1.45 -2.33", "H 1.31 0.71 -2.43", "Hf -0.44 -4.53 -4.34", "O -1.92 -0.93 -5.02", "Hf -3.27 -2.79 -5.23", "O 0.61 -0.45 -4.43", "O 0.22 -2.90 -3.07", "O -2.20 0.65 -3.09", "Hf -1.13 -2.16 -7.49", "Hf 2.35 0.53 -5.01", "H -2.18 1.19 -2.28", "O -2.24 -3.05 -3.34", "H -2.63 -3.23 -2.48", "H 0.44 -0.92 -5.31", "O -3.11 -2.02 -7.15", "O -0.89 -4.03 -8.24", "O -0.71 -6.01 -5.74", "O 0.63 -1.73 -6.68", "H 1.17 -2.76 -2.99", "O 1.30 -4.19 -5.31", "O -3.64 -4.89 -5.22", "O 2.70 2.61 -5.40", "O 4.36 0.73 -4.67", "H 1.04 -6.68 -3.01"]}, "run_times": ["the ground state of a slab in VASP, in PBEsol and then r²SCAN and then HSE06, with its answer to a field (111 atoms): 1,958 s on 16 vCPUs (AMD EPYC).", "a core hole of a slab in VASP, in PBEsol and then r²SCAN and then HSE06, 8 runs (111 atoms): 1,498 to 2,091 s each on 16 vCPUs (AMD EPYC, Intel Xeon)."]}